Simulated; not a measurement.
{"formula": "Na2Mg(SeO4)2·2H2O", "space_group": "P-1", "property": "refractive index and optical absorption", "method": {"name": "r²SCAN by independent particles, moved to HSE06's gap, without excitons, local fields, phonons or spin–orbit coupling", "program": "dft", "known_error": "In our tests on 54 crystals with direct gaps over 1.2 eV, it missed the refractive index measured below the gap by 3% on average, while Abbe numbers were about a quarter too high, and absorption near the edge was often only half the measured."}, "notes": ["The remaining notes are on the crystal's structure and ground state.", "The gap in r²SCAN is typically 20 to 30% too narrow, by our tests."], "structure": {"cell": {"a": 5.533, "b": 5.918, "c": 7.191, "alpha": 108.45, "beta": 98.67, "gamma": 107.39}, "sites": [["Na", "2i", 0.3405, 0.7171, 0.2521], ["Mg", "1a", 0, 0, 0], ["H", "2i", 0.079, 0.1545, 0.7002], ["H", "2i", 0.1419, 0.1202, 0.3901], ["Se", "2i", 0.3331, 0.6662, 0.7594], ["O", "2i", 0.068, 0.9588, 0.2703], ["O", "2i", 0.0912, 0.6678, 0.8705], ["O", "2i", 0.2846, 0.3643, 0.6274], ["O", "2i", 0.3501, 0.8319, 0.6163], ["O", "2i", 0.3919, 0.2301, 0.058]], "relaxed_in": "r²SCAN", "starting_structure": "a calculated one from the Open Quantum Materials Database"}, "values": {"refractive_index_at_long_wavelengths": 1.62, "electronic_permittivity": 2.64, "refractive_index_at_589_nm": 1.64, "refractive_index_at_589_nm_by_polarisation": {"at 14° from a": 1.62, "at 51° from c": 1.64, "at 39° from c": 1.66}, "birefringence_at_long_wavelengths": 0.037, "birefringence_at_589_nm": 0.038, "abbe_number": 59, "onset_of_direct_absorption_at_1_per_μm_eV": 6.38, "onset_above_band_gap_eV": 0.47, "onset_of_direct_absorption_at_10_per_μm_eV": 6.97, "direct_absorption_at_589_nm_per_μm": 0, "efficiency_of_an_ideal_solar_cell_0.5_μm_thick_by_direct_absorption_percent": 0.0}, "ground_state": {"method": "r²SCAN", "program": "dft", "energy_above_hull_meV_per_atom": 0, "magnetic_order": "none"}, "notes_on_the_results": {"notes": ["Every transition is moved up by 1.31 eV, which makes the least direct gap 5.97 eV, as in HSE06. The band gap in HSE06 is 5.91 eV, and without phonons nothing is absorbed between the two.", "The transition across r²SCAN's least direct gap, at Γ, is weak: its Kane energy 2|p|²/m is 0.24 eV, as a mean over polarisations. The first transition at that point whose mean Kane energy is 1 eV or more lies 0.72 eV higher.", "Direct absorption that is under 1 per μm, but can still matter in a thick piece, begins at the least direct gap of 5.97 eV.", "Some polarisation reaches 1 per μm at 6.13 eV, and at 6.66 eV all of them do, a spread of 0.53 eV. The first polarisation lies at 9° from a and the last at 14° from c, 80° apart.", "Up to 13 eV, the mean ε₂, smoothed, has peaks of 1.8 at 8.5 eV, 3.5 at 10.1 eV and 3.5 at 12.2 eV.", "The onsets share the error of HSE06's gap. In our tests on crystals other than halides to which it gave 4 to 6 eV, HSE06 missed 14 measured band gaps by 0.4 eV on average, nearly always too narrow, and 28 edges of absorption by as much, either way."]}, "run_times": {"this_property": ["HSE06 single point with band energies (19 atoms, 36 k-points, bands at 7 k-points): 25 s on 16 vCPUs (AMD EPYC).", "r²SCAN single point with independent-particle optics, 2 runs (19 atoms, 80 k-points): 9 s (1 k-point for the optics, 33 empty bands) and 76 s (49 empty bands) on 16 vCPUs (AMD EPYC).", "Together these used 29 vCPU-minutes."]}}